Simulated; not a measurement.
{"formula": "Fr2CoSiO4", "space_group": "Cmc2_1", "property": "magnetic ordering temperature, exchange couplings and magnons", "method": {"name": "r²SCAN+U (U = 2.3 eV on Co) fit to collinear orders' energies, with a classical Monte Carlo", "program": "The DFT code and UppASD 6.0.2", "known_error": "On oxides and fluorides with a U it was mostly too low, and came within a quarter of the measured ordering temperature for 7 of 9 in our first test but only 1 of 11 in a second, where it gave 0.1 to 2 times the measured one, and it was far too high for a ferromagnetic iodide."}, "notes": ["These values belong to the calculated collinear order, which may well not be the real one, and another order would have others.", "The couplings are from the energies of collinear orders, with the relaxed crystal held. 15 runs were made, in cells of up to 32 atoms. The k-meshes have 16 to 45 points.", "The model leaves out anisotropy, which can hold a collinear order against a small gain.", "The Curie–Weiss temperature is much rougher than an ordering temperature, and can have the wrong sign where couplings compete.", "A coupling's neighbours are the number of such pairs that an atom of its first site has, on average.", "With the same couplings, quantum spins S would have mean-field and Curie–Weiss temperatures (S + 1)/S times as large as these classical ones.", "With a U the couplings and magnons may still be too strong. Classical spins order too low, which can hide that in the temperature.", "The values leave out spin–orbit coupling.", "The remaining notes are on the crystal's structure and ground state.", "Nearly all the compounds of Fr from which the hull is built are copies of like elements' compounds, so a missing competing phase is likelier than usual.", "In our tests on oxides, the gap in r²SCAN with a U missed measured ones by 0.5 eV on average, and was about as often too wide as too narrow.", "r²SCAN+U can choose the wrong magnetic order, or give one to a crystal that really has none."], "caution": "Some of these results are doubtful; see the notes after them.", "structure": {"cell": {"a": 5.902, "b": 12.839, "c": 8.259}, "sites": [["Fr", "4a", 0, 0.0779, 0], ["Fr", "4a", 0, 0.406, 0.144], ["Co", "4a", 0, 0.2093, 0.4204], ["Si", "4a", 0, 0.2982, 0.7068], ["O", "4a", 0, 0.173, 0.6597], ["O", "4a", 0, 0.3526, 0.5253], ["O", "8b", 0.2262, 0.3326, 0.8077]], "relaxed_in": "r²SCAN+U (U = 2.3 eV on Co)", "starting_structure": "a guess, made by putting other elements into another crystal's structure, with its cell estimated from like compounds, by learned potentials and a fit to DFT's volumes"}, "values": {"neel_temperature_K": null, "mean_field_temperature_K": null, "curie_weiss_temperature_K": -12, "model_keeps_the_order": false, "magnon_bandwidth_meV": null, "mean_spins_with_what_they_induce_μB": {"Co": 3.0}, "chief_couplings": [{"pair": "Co–Co", "distance_Å": 5.18, "neighbours": 4, "spins": "half opposed", "J_meV": -0.39}, {"pair": "Co–Co", "distance_Å": 5.9, "neighbours": 2, "spins": "opposed", "J_meV": -0.71}, {"pair": "Co–Co", "distance_Å": 6.78, "neighbours": 2, "spins": "parallel", "J_meV": 0.0}, {"pair": "Co–Co", "distance_Å": 7.07, "neighbours": 4, "spins": "half opposed", "J_meV": 0.0}, {"pair": "Co–Co", "distance_Å": 8.26, "neighbours": 2, "spins": "parallel", "J_meV": 0.01}, {"pair": "Co–Co", "distance_Å": 8.53, "neighbours": 2, "spins": "opposed", "J_meV": -0.08}]}, "ground_state": {"method": "r²SCAN+U", "program": "dft", "energy_above_hull_meV_per_atom": 0, "magnetic_order": "antiferromagnetic"}, "notes_on_the_results": {"notes": ["They are fitted to E = −Σ J e·e over pairs of unit vectors, so a positive J favours parallel spins. There are 6 couplings, out to 8.5 Å, which take in those of longer bonds. The fit misses the energies by 0.00 meV per spin, where those energies span 2.4 meV per spin.", "All of one atom's couplings add up to: Co +1.60 meV. In such a sum each counts as positive where it favours this order. In the model, parallel spins lie 2.3 meV per spin above this order, with the structure held.", "Cooled in UppASD, the model ends in a spiral or canted state, 0.10 meV per spin below this order. That gain is 10.8% of the cooled state's energy. In that state the Co–Co pairs at 5.18 Å that are parallel in this order have a mean cosine of −0.31, and the Co–Co pairs at 5.18 Å that are opposed in this order have a mean cosine of −0.25.", "In a classical Monte Carlo (UppASD) the cooled state orders at 3.0 K, against 6.9 K in mean field. Since that state isn't the collinear order that was calculated, neither of its temperatures is given as a value."]}, "run_times": {"this_property": ["r²SCAN+U single point, 9 runs (32 atoms, spin-polarised): from 69 s to 1.9 min (both of those: 24 k-points) on 16 vCPUs, summing to 14 min.", "r²SCAN+U single point, 6 runs (spin-polarised): from 2.3 min (16 atoms, 45 k-points) to 6.6 min (32 atoms, 16 k-points) on 4 vCPUs (Intel Xeon), summing to 25 min.", "UppASD, classical Heisenberg Monte Carlo temperature scan with the model's ground state (4 spins and 32 couplings per cell, supercells of some thousands of spins): 46 s on 16 vCPUs (AMD EPYC).", "Together these used 5.5 vCPU-hours."]}}